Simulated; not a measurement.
{"material": "amorphous Ge₁₆Sb₁₃Se₇₁", "nominal_atomic_percent": {"Ge": 16.0, "Sb": 13.0, "Se": 71.0}, "how_its_cells_were_made": "A learned potential (a NEP) cooled 6 melts of about 100 atoms (starting temperature 1200 K) at 0.7 K/ps, under 0.3 GPa, and another, PET-MAD, annealed them. VASP, in r²SCAN+rVV10 without spin, then relaxed each glass's atoms and volume at 0 K. The melts were cooled under a load, which was chosen to bring six trial glasses near their measured densities. So fast a quench leaves more disorder than a real glass has, and the composition may really crystallise or unmix.", "cell": "Number 1 of 6. One cell's values scatter about the glass's.", "atoms_in_the_cell": {"Ge": 16, "Sb": 12, "Se": 69}, "structure": {"method": "A learned potential's quench, last relaxed in r²SCAN+rVV10 by our DFT code.", "cubic_cell_side_angstrom": 14.365, "positions_angstrom": {"Ge": [[9.75, 2.87, 11.21], [7.44, 9.31, 13.85], [12.49, 2.28, 5.29], [5.38, 3.64, 5.82], [13.24, 5.67, 5.91], [2.44, 5.12, 12.41], [4.3, 6.85, 6.06], [3.49, 13.77, 0.66], [6.29, 12.14, 1.54], [13.33, 7.31, 8.48], [8.05, 3.56, 3.24], [8.35, 5.93, 12.67], [8.25, 0.52, 2.72], [11.14, 11.62, 5.88], [2.97, 9.47, 5.19], [3.95, 0.71, 7.87]], "Sb": [[7.57, 11.82, 7.43], [2.85, 11.36, 8.89], [7.89, 1.15, 9.0], [11.52, 10.51, 13.72], [9.98, 13.5, 12.07], [0.6, 1.14, 7.87], [13.85, 1.86, 12.73], [12.84, 12.15, 2.71], [0.06, 2.36, 2.14], [5.23, 9.06, 10.8], [5.83, 4.6, 10.87], [4.31, 2.89, 0.62]], "Se": [[12.42, 7.85, 6.36], [7.71, 6.42, 10.45], [10.78, 8.08, 10.98], [14.02, 3.51, 10.68], [1.49, 13.73, 13.79], [3.33, 4.71, 6.27], [4.05, 7.79, 3.9], [14.31, 13.81, 10.23], [6.32, 10.07, 5.76], [0.41, 10.69, 8.19], [2.63, 2.42, 8.83], [11.52, 1.21, 11.34], [8.8, 1.81, 4.68], [6.6, 6.87, 6.74], [10.85, 0.15, 0.12], [12.08, 1.62, 3.06], [0.48, 2.49, 5.58], [9.07, 12.58, 5.38], [3.69, 6.13, 10.64], [14.31, 5.54, 3.77], [0.19, 5.54, 11.7], [2.94, 2.81, 12.65], [12.08, 11.97, 11.61], [2.88, 10.07, 11.15], [0.28, 5.42, 7.81], [11.66, 0.72, 6.91], [12.62, 6.7, 2.58], [7.06, 13.52, 14.11], [13.64, 10.58, 0.77], [8.39, 10.39, 11.91], [0.98, 11.97, 3.53], [0.73, 9.86, 4.58], [2.88, 8.31, 7.28], [2.6, 4.62, 1.64], [7.55, 10.15, 1.72], [5.18, 13.98, 9.5], [6.98, 4.58, 7.31], [14.31, 14.27, 1.13], [11.77, 10.21, 4.08], [12.36, 8.27, 12.78], [6.5, 11.39, 10.93], [5.25, 8.71, 13.37], [9.04, 5.69, 3.13], [7.73, 1.68, 11.6], [10.99, 5.22, 1.84], [5.4, 1.29, 6.06], [9.46, 13.5, 9.18], [8.99, 9.66, 7.87], [11.34, 4.27, 5.86], [8.03, 2.33, 1.2], [4.4, 11.37, 5.31], [2.94, 6.31, 0.06], [9.71, 13.25, 1.72], [10.28, 4.51, 12.82], [2.22, 13.74, 6.83], [3.31, 1.12, 2.28], [5.79, 4.26, 3.57], [9.73, 3.23, 8.92], [4.99, 0.01, 13.27], [9.0, 7.57, 14.25], [6.36, 4.88, 13.41], [6.4, 13.57, 3.42], [11.66, 6.26, 9.85], [11.14, 10.58, 8.03], [2.14, 13.39, 10.57], [13.44, 3.68, 0.11], [12.9, 13.28, 5.98], [14.18, 9.09, 9.8], [4.01, 11.6, 1.35]]}}, "density": {"method": "The volume that VASP's r²SCAN+rVV10 gave after the learned potential's quench.", "known_error": "It was about 4% under the measured density in 32 chalcogenide glasses and films.", "g_per_cm3": 4.52}, "thermal_conductivity": {"method": "Calculated by the harmonic theory of Allen and Feldman, in r²SCAN+rVV10 without spin, by our plane-wave PAW DFT code. That relaxed the cell's atoms again at its volume, to 0.003 eV/Å, and found its force constants by perturbation theory, at 300 eV and Γ. They were interpolated to 4×4×4 wavevectors. The long-ranged forces of the Born charges are left out in this cell, where the filled and empty levels at that k-point, which may be a defect's, lie within 0.5 eV, and the levels there are smeared by 0.05 eV. A mode's diffusivity sums its couplings to the others by the heat flux, and we gave that sum's delta function a Gaussian's standard deviation of 0.37 meV, which is four spacings of the lower half of the modes. The modes have Bose–Einstein statistics, and the structure is frozen at every temperature. Anharmonicity, the long free paths of sound waves, any electrons' heat and a film's interfaces are left out.", "known_error": "It usually reads low, and it failed its check on changes. For about 35 chalcogenide glasses and films at room temperature, it gave a median of about 0.75 of the measured value, and 0.6 to 1.15 for eight in ten. Most bulk selenides read about 0.7, as did Ge₂Sb₂Te₅, the best-measured film, while one laboratory's films and two Te-rich glasses mostly read high. It followed the changes among bulk Ge–Ga–Se glasses, but among like tellurides it did worse than assuming none. Other temperatures are unchecked, and many such glasses soften or crystallise below 600 K.", "at_300_k_w_per_m_k": 0.142, "along_x_y_and_z_at_300_k_w_per_m_k": [0.144, 0.165, 0.118], "by_temperature_w_per_m_k": {"100 K": 0.131, "150 K": 0.138, "200 K": 0.14, "250 K": 0.141, "300 K": 0.142, "400 K": 0.143, "500 K": 0.143, "600 K": 0.144}}, "run_times": ["r²SCAN+rVV10 relaxation, perturbation theory and Allen–Feldman sums in our DFT code (97 atoms): 931 s on 16 vCPUs (AMD EPYC)."]}